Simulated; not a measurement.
{"material": "amorphous SiO₂/largely crystalline HfO₂ with an oxide layer of 50% Sr and 50% Ti", "family": "dipole layers between amorphous silica and largely crystalline hafnia", "design": {"dopant": "Sr", "codopant": "Ti", "share": 50}, "added_cations_1e14_per_cm2": {"Sr": 3.63, "Ti": 3.63}, "method": "Learned potentials made this structure. NEP89 quenched the two films, and PET-MAD relaxed them, and then, with every mass set to 25 u, melted the middle of the stack at 5000 K, held it at 3200 K for 4.5 ps, cooled it to 1400 K in 9 ps and then to 100 K, and relaxed it. r²SCAN at 500 eV (PAW, Γ point, dipole correction) then relaxed it for up to 12 steps, towards 0.12 eV/Å. Atoms tagged 0 stayed where the potentials put them, and those tagged 2 moved as one body. The undoped stacks' and crystalline oxides' values were calculated beforehand in the DFT code, with the same PAW files. A threshold shift is the vacuum step of a blank, which is the same stack with a layer of HfO₂, less this stack's.", "check_against_measurements": "This method missed its check: for six elements, differences between mean shifts were 0.32 V off, where 0.25 was allowed and predicting no change gives 0.44. That supports a large change's direction, and not its size. The other quantities are unchecked. Measured with Sr alone, in other stacks: the most negative of five caps of unknown dose (Kirsch et al., Applied Physics Letters, 2008), whose shifts were 0.25 to 0.6 V in size (Sivasubramani et al., VLSI Symposium 2007). Measured with Ti alone, in other stacks: about +0.25 V for 1 nm of its oxide (Maeng et al., Applied Physics Letters 96, 082905, 2010).", "limits": "There is no silicon channel, gate metal or fixed charge, and the layer was put at the interface by hand. The potentials have no explicit long-range electrostatics. PET-MAD's energies favour large dipoles more than r²SCAN's do, so it probably exaggerates differences between layers. The slab's free faces can set its gap. The melt's height is fixed by an assumed volume for each oxide, which the added thickness mostly repeats.", "note": "This is one small glass. Its step scatters from glass to glass by 0.6 to 1.2 V, depending on the layer, so only the mean of many is a prediction. A state's shares are as the DFT code divides it among the atoms, and another division would give other shares.", "zero_of_the_shifts": "The blank only adds HfO₂ to HfO₂, which should shift nothing, yet its vacuum step lies 0.26 ± 0.05 V from that of the stack with no layer, for an unknown cause. So the zero of these shifts is unsure by about that much, and those from the blank were mostly more negative than the measured ones.", "threshold_shift_of_all_cells_V": {"mean": -0.597, "standard_error": 0.075, "cells": 128, "mean_from_the_stack_with_no_layer": -0.332}, "r2SCAN": {"vacuum_step_hafnia_less_silica_eV": -1.723, "slab_gap_eV": 3.617, "highest_filled_state_shares": {"O": 0.95, "Si": 0.04, "Hf": 0.0, "Sr": 0.0, "Ti": 0.0}, "lowest_empty_state_shares": {"O": 0.19, "Si": 0.0, "Hf": 0.04, "Sr": 0.0, "Ti": 0.77}, "threshold_shift_V": 0.079, "largest_force_left_eV_per_angstrom": 0.081, "dopants": {"Sr": {"effective_coordination_number": 5.23, "oxygen_bond_angstrom": 2.537, "share_of_its_oxygens_on_Si": 0.53, "share_of_its_oxygens_on_Hf": 0.53}, "Ti": {"effective_coordination_number": 4.35, "oxygen_bond_angstrom": 1.866, "share_of_its_oxygens_on_Si": 0.12, "share_of_its_oxygens_on_Hf": 0.69}}, "Si_O_Si_bridges": 45, "oxygens_on_one_Si": 7, "O_O_bonds": 0}, "structure_from_the_learned_potentials": {"cell_angstrom": [10.5, 10.5, 29.0], "elements": "O Si Si O O Si Si O O Si O O Si O O O O O Si O O O O O O O O O Si O O Si O O O Si Si O O O Si O O O Si O O Si O O Si Si Si O Si O O O O Si O O Si Si Si O Si Si O O O O O O Hf O Hf Hf O O O O Hf Hf O Hf O O O O O O Hf Hf O O Hf Hf O O Hf O O Hf Hf O O O O Hf Hf O O Hf O O Hf O O O O O Hf O O Hf O Hf O Hf O O O O Hf O O O Hf O O O O Hf O O O Sr Ti O Sr O Ti Ti O O Sr O O O O Ti Sr O", "tags": "01110100000101101000111101010101000000001111011110100011100101011101100111221122212122111222121122112212222111121121112212121211122222121122112111111111111111111111", "positions_angstrom": [[0.079, 10.281, 7.693], [9.823, 5.766, 12.394], [7.559, 5.813, 10.374], [1.088, 3.684, 9.888], [1.404, 2.57, 7.489], [6.837, 3.414, 9.12], [5.028, 10.358, 7.058], [2.867, 2.865, 5.379], [10.083, 4.404, 7.713], [9.795, 4.608, 6.102], [2.537, 8.238, 8.462], [7.726, 2.468, 10.135], [1.362, 2.436, 5.868], [8.68, 8.882, 11.612], [5.445, 3.483, 9.908], [9.0, 10.304, 5.534], [7.118, 7.328, 10.091], [5.268, 10.115, 8.637], [1.043, 3.939, 8.289], [8.203, 4.44, 5.75], [8.465, 9.218, 9.025], [6.406, 5.267, 11.415], [1.918, 2.588, 12.256], [0.277, 8.721, 10.126], [4.459, 1.349, 6.754], [8.143, 1.203, 12.537], [0.972, 0.906, 5.478], [4.092, 8.56, 10.619], [0.024, 10.211, 6.056], [9.822, 2.882, 11.659], [4.045, 9.175, 6.524], [4.832, 4.748, 10.931], [6.815, 3.069, 7.533], [0.403, 8.743, 5.534], [2.076, 5.134, 7.894], [9.358, 0.05, 8.746], [3.682, 5.298, 8.116], [0.218, 3.483, 5.341], [10.279, 6.094, 5.652], [7.656, 1.917, 5.415], [3.196, 7.426, 11.368], [2.636, 8.056, 12.809], [1.212, 9.08, 14.971], [0.718, 4.87, 12.324], [0.621, 7.326, 6.275], [4.062, 5.444, 9.65], [9.172, 5.527, 18.11], [4.941, 9.895, 10.223], [6.443, 9.729, 10.828], [2.228, 7.192, 6.064], [10.291, 8.664, 11.698], [4.264, 2.882, 6.225], [7.805, 0.562, 6.279], [8.265, 0.832, 7.824], [8.787, 1.765, 11.141], [4.336, 3.704, 12.104], [7.487, 4.911, 9.061], [6.435, 10.212, 6.275], [4.238, 3.925, 7.483], [1.891, 9.373, 13.507], [4.31, 6.599, 7.363], [1.921, 6.929, 10.427], [3.308, 7.849, 7.073], [0.821, 3.452, 11.484], [1.179, 7.756, 9.182], [9.65, 0.771, 10.16], [7.058, 3.302, 5.962], [7.667, 8.81, 10.344], [4.057, 6.155, 11.884], [5.545, 3.432, 5.346], [0.199, 7.421, 7.859], [8.748, 5.378, 13.493], [6.93, 6.971, 19.312], [2.257, 9.308, 18.093], [4.186, 3.783, 22.133], [0.304, 3.785, 23.608], [6.062, 8.908, 19.515], [0.202, 5.661, 19.498], [5.602, 5.538, 21.65], [3.072, 5.532, 21.845], [2.746, 0.281, 23.656], [9.325, 7.597, 16.325], [6.85, 2.032, 23.234], [3.416, 7.58, 18.145], [8.323, 5.533, 21.846], [6.851, 9.031, 23.234], [1.578, 7.087, 18.986], [2.02, 1.799, 18.067], [10.221, 9.669, 17.699], [7.995, 7.281, 23.657], [5.555, 3.786, 23.606], [5.599, 2.035, 21.648], [8.497, 0.373, 18.168], [1.601, 9.03, 23.235], [2.965, 0.079, 13.647], [7.173, 1.982, 17.91], [1.601, 5.531, 23.236], [4.187, 7.283, 22.135], [4.426, 0.312, 20.072], [1.732, 0.311, 19.99], [1.6, 2.032, 23.234], [0.305, 0.285, 23.607], [6.53, 9.713, 14.325], [9.438, 3.782, 22.134], [9.437, 7.284, 22.134], [0.304, 7.287, 23.61], [0.35, 2.036, 21.65], [3.611, 4.071, 16.225], [9.665, 2.178, 18.052], [3.733, 1.689, 12.492], [5.679, 5.373, 19.558], [3.073, 9.032, 21.846], [3.802, 7.064, 16.269], [5.815, 1.905, 19.511], [7.996, 0.281, 23.656], [1.523, 4.066, 19.059], [3.252, 3.497, 18.088], [7.646, 8.977, 18.077], [2.745, 7.279, 23.658], [3.072, 2.034, 21.844], [9.699, 0.297, 19.918], [8.322, 9.033, 21.846], [8.237, 3.686, 18.435], [2.747, 3.782, 23.659], [9.673, 3.788, 20.027], [9.436, 0.283, 22.132], [4.745, 9.222, 18.038], [5.125, 5.532, 16.334], [4.432, 1.704, 17.96], [4.186, 0.283, 22.133], [5.554, 0.287, 23.606], [0.352, 5.537, 21.651], [8.323, 2.034, 21.844], [5.554, 7.286, 23.609], [0.589, 9.075, 19.438], [0.351, 9.036, 21.65], [6.994, 0.238, 19.712], [5.06, 1.856, 13.903], [6.851, 5.531, 23.235], [5.601, 9.036, 21.651], [6.961, 3.691, 19.959], [6.494, 4.694, 17.705], [7.997, 3.781, 23.658], [0.55, 2.101, 19.491], [6.699, 6.972, 16.464], [8.707, 0.254, 15.911], [5.577, 5.307, 14.469], [6.727, 3.582, 13.257], [3.112, 0.329, 18.731], [9.777, 7.449, 19.996], [3.086, 5.094, 13.813], [9.123, 9.078, 14.128], [8.003, 7.169, 17.63], [10.024, 9.165, 15.82], [4.253, 0.669, 10.905], [4.382, 3.581, 19.904], [7.304, 7.237, 14.135], [4.071, 5.53, 18.317], [10.448, 7.269, 12.502], [4.491, 7.379, 19.976], [9.069, 5.737, 10.934], [8.055, 10.496, 14.124], [4.71, 0.186, 15.554], [0.687, 9.777, 12.458]]}, "structure_after_r2SCAN": {"cell_angstrom": [10.5, 10.5, 29.0], "elements": "O Si Si O O Si Si O O Si O O Si O O O O O Si O O O O O O O O O Si O O Si O O O Si Si O O O Si O O O Si O O Si O O Si Si Si O Si O O O O Si O O Si Si Si O Si Si O O O O O O Hf O Hf Hf O O O O Hf Hf O Hf O O O O O O Hf Hf O O Hf Hf O O Hf O O Hf Hf O O O O Hf Hf O O Hf O O Hf O O O O O Hf O O Hf O Hf O Hf O O O O Hf O O O Hf O O O O Hf O O O Sr Ti O Sr O Ti Ti O O Sr O O O O Ti Sr O", "tags": "01110100000101101000111101010101000000001111011110100011100101011101100111221122212122111222121122112212222111121121112212121211122222121122112111111111111111111111", "positions_angstrom": [[0.079, 10.281, 7.693], [9.848, 5.81, 12.35], [7.596, 5.871, 10.324], [1.114, 3.682, 9.882], [1.404, 2.57, 7.489], [6.883, 3.5, 9.083], [5.028, 10.358, 7.058], [2.867, 2.865, 5.379], [10.083, 4.404, 7.713], [9.795, 4.608, 6.102], [2.537, 8.238, 8.462], [7.892, 2.632, 10.024], [1.362, 2.436, 5.868], [8.667, 8.907, 11.596], [5.524, 3.534, 9.921], [9.0, 10.304, 5.534], [7.093, 7.375, 10.098], [5.268, 10.115, 8.637], [1.043, 3.939, 8.289], [8.203, 4.44, 5.75], [8.459, 9.221, 9.006], [6.493, 5.313, 11.4], [2.032, 2.732, 12.285], [0.247, 8.706, 10.092], [4.459, 1.349, 6.754], [8.047, 1.361, 12.414], [0.972, 0.906, 5.478], [4.051, 8.687, 10.626], [0.024, 10.211, 6.056], [9.924, 2.86, 11.695], [4.045, 9.175, 6.524], [4.913, 4.822, 10.918], [6.815, 3.069, 7.533], [0.403, 8.743, 5.534], [2.076, 5.134, 7.894], [9.358, 0.05, 8.746], [3.682, 5.298, 8.116], [0.218, 3.483, 5.341], [10.279, 6.094, 5.652], [7.656, 1.917, 5.415], [3.219, 7.495, 11.34], [2.638, 8.081, 12.796], [1.297, 9.359, 14.873], [0.744, 4.94, 12.262], [0.621, 7.326, 6.275], [4.064, 5.431, 9.647], [9.202, 6.084, 17.877], [4.95, 9.978, 10.218], [6.445, 9.773, 10.828], [2.228, 7.192, 6.064], [10.286, 8.703, 11.662], [4.264, 2.882, 6.225], [7.805, 0.562, 6.279], [8.265, 0.832, 7.824], [8.826, 1.86, 11.078], [4.442, 3.813, 12.127], [7.48, 5.022, 8.98], [6.435, 10.212, 6.275], [4.238, 3.925, 7.483], [1.937, 9.472, 13.376], [4.31, 6.599, 7.363], [1.935, 6.963, 10.434], [3.308, 7.849, 7.073], [0.884, 3.493, 11.482], [1.18, 7.756, 9.171], [9.643, 0.776, 10.158], [7.058, 3.302, 5.962], [7.652, 8.853, 10.323], [4.149, 6.265, 11.818], [5.545, 3.432, 5.346], [0.199, 7.421, 7.859], [8.784, 5.408, 13.452], [6.981, 7.536, 19.059], [2.352, 9.93, 17.858], [4.226, 4.396, 21.865], [0.344, 4.399, 23.34], [6.159, 9.483, 19.276], [0.243, 6.271, 19.239], [5.642, 6.151, 21.382], [3.112, 6.146, 21.577], [2.786, 0.895, 23.388], [9.586, 8.109, 16.335], [6.89, 2.645, 22.966], [3.479, 8.182, 17.94], [8.363, 6.147, 21.578], [6.891, 9.645, 22.966], [1.614, 7.709, 18.724], [2.019, 2.443, 17.811], [10.312, 10.372, 17.451], [8.035, 7.895, 23.389], [5.595, 4.399, 23.338], [5.639, 2.649, 21.38], [8.511, 0.966, 17.884], [1.641, 9.644, 22.967], [3.039, 0.144, 13.418], [7.19, 2.587, 17.648], [1.64, 6.145, 22.968], [4.227, 7.896, 21.867], [4.444, 0.939, 19.806], [1.743, 0.938, 19.727], [1.64, 2.645, 22.966], [0.345, 0.899, 23.339], [6.549, 9.764, 14.083], [9.478, 4.396, 21.866], [9.477, 7.898, 21.866], [0.344, 7.901, 23.342], [0.39, 2.65, 21.382], [3.611, 4.729, 16.0], [9.684, 2.776, 17.766], [3.854, 1.8, 12.448], [5.715, 5.957, 19.306], [3.113, 9.645, 21.578], [4.013, 7.824, 16.045], [5.84, 2.508, 19.248], [8.036, 0.895, 23.388], [1.548, 4.702, 18.801], [3.272, 4.128, 17.845], [7.744, 9.532, 17.854], [2.785, 7.893, 23.39], [3.112, 2.648, 21.576], [9.72, 0.913, 19.66], [8.362, 9.647, 21.578], [8.263, 4.269, 18.186], [2.786, 4.395, 23.391], [9.708, 4.38, 19.764], [9.476, 0.897, 21.864], [4.871, 9.768, 17.809], [5.203, 6.172, 16.091], [4.438, 2.368, 17.75], [4.226, 0.897, 21.865], [5.594, 0.9, 23.338], [0.392, 6.151, 21.383], [8.363, 2.647, 21.576], [5.594, 7.899, 23.341], [0.632, 9.692, 19.172], [0.391, 9.649, 21.382], [7.019, 0.837, 19.428], [5.134, 1.884, 13.89], [6.891, 6.145, 22.967], [5.641, 9.649, 21.383], [6.996, 4.294, 19.712], [6.513, 5.28, 17.455], [8.036, 4.395, 23.39], [0.548, 2.705, 19.22], [6.905, 7.481, 16.125], [8.602, 0.707, 15.699], [5.641, 5.688, 14.295], [6.74, 3.728, 13.398], [3.123, 1.0, 18.477], [9.811, 8.065, 19.72], [3.045, 5.176, 13.672], [9.199, 9.413, 14.029], [8.089, 7.712, 17.414], [10.12, 9.635, 15.665], [4.332, 0.807, 10.837], [4.412, 4.222, 19.656], [7.384, 7.448, 13.719], [4.117, 6.16, 18.045], [10.417, 7.333, 12.522], [4.546, 7.975, 19.732], [9.112, 5.812, 10.878], [7.984, 10.723, 13.992], [4.671, -0.082, 15.342], [0.73, 9.828, 12.331]]}, "run_times": ["melt and quench of 2 cells with the learned potential PET-MAD, 64 runs (164 atoms): 2,207 to 5,026 s each on 4 vCPUs (AMD EPYC, Intel Xeon).", "r²SCAN relaxation, 128 runs (164 atoms): 118 to 1,129 s each on 16 vCPUs (AMD EPYC, Intel Xeon).", "HSE06 single point, 4 runs (164 atoms): 443 to 894 s each on 16 vCPUs (AMD EPYC, Intel Xeon)."]}